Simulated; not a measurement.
{"formula": "YCuW2O8", "space_group": "P-1", "property": "band gap", "method": {"name": "HSE06, without phonons or spin–orbit coupling, but for the values that name the coupling", "program": "dft", "known_error": "In our tests on 25 oxides of early transition metals to which it gave 2 to 4 eV, HSE06 missed the measured gap, mostly an edge of absorption, by 0.4 eV on average, and was usually too wide."}, "notes": ["HSE06's band edges were sought on its k-mesh, at points where the ground state's bands lie at or near their edges, and where its own levels pointed to a narrower gap. So a place that symmetry doesn't fix is usually taken from those bands, and is only rough.", "The change that spin–orbit coupling makes to the gap is from HSE06 made self-consistent with it.", "Coordinates of k are in the reciprocal axes of the conventional cell.", "The remaining notes are on the crystal's structure and ground state.", "A real form can lie above another if it is made at high pressure or temperature. DFT can also misrank two forms, as r²SCAN puts rutile above anatase, and hcp Co above bcc.", "r²SCAN binds monovalent Cu in oxides too weakly against divalent Cu and the metal, by about 0.1 eV for each Cu atom in our test against measurement. So it makes Cu₂O unstable against CuO and Cu, though the real one is stable."], "values": {"band_gap_eV": 2.38, "gap_type": "indirect", "valence_top_at": "zone-boundary point k = (0.5, −0.5, 0)", "conduction_bottom_at": "near k = (0.14, −0.5, 0.52)", "least_direct_gap_eV": 2.58, "least_direct_gap_at": "zone-boundary point k = (0, 0.5, −0.5)", "band_gap_with_spin_orbit_eV": 2.35, "least_direct_gap_with_spin_orbit_eV": 2.55}, "structure": {"cell": {"a": 4.999, "b": 6.013, "c": 6.038, "alpha": 109.63, "beta": 91.91, "gamma": 113.15}, "sites": [["Y", "1a", 0, 0, 0], ["Cu", "1f", 0.5, 0, 0.5], ["W", "2i", 0.2438, 0.4798, 0.6713], ["O", "2i", 0.0068, 0.2549, 0.7867], ["O", "2i", 0.0324, 0.6935, 0.6685], ["O", "2i", 0.4569, 0.2957, 0.5241], ["O", "2i", 0.4906, 0.2663, 0.0717]], "relaxed_in": "r²SCAN", "starting_structure": "a calculated one from the Materials Project"}, "ground_state": {"method": "r²SCAN", "program": "dft", "energy_above_hull_meV_per_atom": 21, "band_gap_eV": 1.33, "band_gap_with_spin_orbit_eV": 1.3, "magnetic_order": "none"}, "notes_on_the_results": {"notes": ["The remaining notes are on the crystal's structure and ground state.", "Another structure of this formula, a measured one (COD 2002699) in space group P2/c, lies 6 meV per atom below the crystal."]}, "run_times": {"this_property": ["HSE06 single point with band energies, 2 runs (12 atoms): 61 s (36 k-points, bands at 3 k-points) and 1.7 min (120 k-points, bands at 4 k-points) on 16 vCPUs.", "HSE06+SOC single point with band energies (12 atoms, 36 k-points, bands at 3 k-points): 5.7 min on 16 vCPUs (AMD EPYC).", "Together these used 2.2 vCPU-hours."]}}